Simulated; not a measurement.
{"formula": "Rb3PrAc2S6", "space_group": "C2/m", "property": "Bader charges", "method": {"name": "r²SCAN+rVV10, with Bader's analysis of the density", "program": "our DFT code", "known_error": "In our tests on ten compounds of lanthanides with 4f in the core, our DFT code's charge on the lanthanide was 0.03 to 0.08 e higher than VASP's, and no other element's differed by more."}, "notes": ["A Bader charge is not an oxidation state: in a salt it's usually smaller, and in an alloy it also counts how the atoms share the space.", "Our own script averages the atoms' charges, and gives any maximum of the density on a bond between two like atoms of a non-metal or metalloid to those atoms.", "The values leave out spin–orbit coupling.", "The remaining notes are on the crystal's structure and ground state.", "Pr is calculated as trivalent, with its 4f electrons held in the core, so their moment and levels are left out. Its PAW file is pslibrary's, regenerated with an added f projector that was set by agreement with VASP.", "The gap in r²SCAN+rVV10 is usually too narrow, but the 4f levels that are left out, above all Pr's and Tb's, can really lie inside a wide gap, and make the real one narrower still.", "The ground state's values with spin–orbit coupling are our DFT code's without it, plus the changes that VASP finds in r²SCAN, since our DFT code can't add it with our PAW files that hold 4f electrons in the core."], "structure": {"cell": {"a": 19.791, "b": 4.366, "c": 9.153, "beta": 106.95}, "sites": [["Rb", "2a", 0, 0, 0], ["Rb", "4i", 0.3333, 0, 0.6661], ["Pr", "2c", 0, 0, 0.5], ["Ac", "4i", 0.3351, 0, 0.1701], ["S", "4i", 0.153, 0, 0.6009], ["S", "4i", 0.176, 0, 0.0603], ["S", "4i", 0.4927, 0, 0.2837]], "relaxed_in": "r²SCAN+rVV10", "starting_structure": "a calculated one from the Alexandria database"}, "values": {"mean_charges_e": {"Rb": 0.8, "Pr": 1.98, "Ac": 2.06, "S": -1.42}, "mean_basin_volumes_Å3": {"Rb": 28.8, "Pr": 20.6, "Ac": 25.1, "S": 36.8}}, "ground_state": {"method": "r²SCAN+rVV10", "program": "our DFT code", "energy_above_hull_meV_per_atom": 5, "magnetic_order_without_4f_moments": "none"}, "run_times": {"this_property": ["Our DFT code, r²SCAN+rVV10 single point with Bader charges (12 atoms, 108 k-points): 10 s on 16 vCPUs (AMD EPYC)."]}}